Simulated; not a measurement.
{"material": "amorphous Sn₆₉Zn₃₁ oxide", "nominal_atomic_percent": {"O": 62.83, "Sn": 25.65, "Zn": 11.52}, "how_its_cells_were_made": "The learned potential PET-MAD-S 1.6 cooled 6 melts of about 101 atoms (starting temperature 3400 to 3800 K) at 75 to 83 K/ps, with its pressure corrected to DFT's, to 45% of their starting temperature, and then to 300 K in a few ps. VASP, in r²SCAN+rVV10 without spin, then relaxed each glass's atoms and volume at 0 K. Springs kept the hot anions from pairing. So fast a quench leaves more disorder than a real glass has, and the composition may really crystallise or unmix.", "cell": "Number 2 of 6. One cell's values scatter about the glass's.", "atoms_in_the_cell": {"O": 63, "Sn": 26, "Zn": 11}, "structure": {"method": "A learned potential's quench, last relaxed in r²SCAN+rVV10 by our DFT code.", "cubic_cell_side_angstrom": 10.813, "positions_angstrom": {"O": [[7.48, 0.87, 0.46], [5.94, 9.33, 9.98], [1.71, 9.74, 2.6], [9.9, 7.11, 5.47], [8.79, 1.15, 4.55], [6.33, 5.4, 8.85], [3.79, 10.74, 8.95], [4.33, 7.68, 7.64], [4.57, 6.8, 10.78], [1.96, 3.93, 3.35], [1.68, 4.77, 0.61], [7.5, 6.59, 2.75], [1.5, 9.81, 7.53], [6.11, 1.42, 5.13], [4.64, 3.75, 10.46], [0.85, 1.74, 4.76], [4.34, 10.54, 1.36], [1.78, 10.41, 10.56], [6.72, 4.74, 1.13], [5.41, 2.31, 2.14], [0.4, 3.89, 6.24], [9.74, 4.12, 3.82], [4.52, 7.17, 4.56], [1.96, 1.94, 9.32], [2.6, 2.21, 1.09], [8.93, 5.68, 7.64], [3.13, 1.92, 6.66], [4.31, 9.85, 4.43], [5.86, 2.18, 7.87], [3.17, 4.93, 8.62], [8.49, 2.94, 6.87], [10.28, 0.15, 2.06], [5.09, 10.19, 6.83], [1.86, 7.97, 5.02], [2.87, 7.36, 2.27], [10.32, 1.16, 7.48], [10.22, 1.63, 10.08], [9.5, 5.36, 1.42], [5.58, 8.37, 2.08], [8.24, 6.9, 10.28], [2.82, 5.11, 5.58], [10.75, 2.89, 1.39], [7.11, 8.15, 8.14], [8.2, 9.12, 0.58], [10.57, 9.82, 5.02], [3.52, 2.08, 4.11], [1.16, 6.87, 7.56], [10.27, 9.85, 9.88], [0.74, 6.17, 3.51], [4.33, 5.09, 2.94], [5.21, 4.26, 6.48], [5.32, 1.33, 10.32], [7.85, 3.19, 9.86], [10.4, 4.39, 9.41], [6.89, 4.11, 4.38], [7.76, 0.08, 8.56], [7.17, 10.53, 2.94], [9.56, 8.61, 7.62], [8.04, 2.68, 2.12], [7.49, 9.04, 5.49], [0.02, 7.69, 0.93], [6.53, 6.72, 6.02], [9.47, 8.54, 3.0]], "Sn": [[3.39, 0.85, 10.71], [6.41, 9.98, 1.13], [9.27, 1.53, 1.07], [6.36, 2.84, 0.45], [3.74, 9.08, 2.62], [8.48, 9.12, 9.32], [3.68, 3.21, 2.45], [5.66, 7.32, 9.24], [0.42, 9.58, 0.91], [8.29, 7.34, 6.64], [4.27, 0.78, 5.48], [0.7, 0.33, 8.85], [2.77, 6.3, 3.94], [5.77, 0.23, 8.67], [8.88, 7.35, 1.43], [8.36, 5.08, 9.48], [8.02, 4.62, 2.75], [10.01, 2.16, 5.77], [0.46, 8.42, 6.45], [4.88, 3.93, 8.47], [0.37, 4.63, 2.28], [5.51, 8.48, 5.71], [8.68, 9.97, 4.16], [0.86, 3.19, 10.42], [6.7, 3.02, 6.1], [2.2, 3.17, 5.35]], "Zn": [[10.48, 5.37, 5.08], [8.73, 1.82, 8.62], [6.87, 1.6, 3.34], [0.1, 5.32, 7.81], [5.55, 5.48, 4.84], [5.59, 6.37, 1.73], [0.48, 8.15, 3.55], [3.31, 5.38, 10.59], [0.79, 0.22, 3.7], [3.26, 9.25, 7.95], [2.93, 6.22, 7.21]]}}, "density": {"method": "The volume that VASP's r²SCAN+rVV10 gave after the learned potential's quench.", "known_error": "It was 4% from the measured density (root mean square) in 45 oxide glasses and dense films.", "g_per_cm3": 6.32}, "thermal_conductivity": {"method": "Calculated by the harmonic theory of Allen and Feldman, in r²SCAN+rVV10 without spin, by our plane-wave PAW DFT code. That relaxed the cell's atoms again at its volume, to 0.003 eV/Å, and found its force constants by perturbation theory, at 500 eV and Γ. They were interpolated to 4×4×4 wavevectors, with the long-ranged forces of the Born charges. A mode's diffusivity sums its couplings to the others by the heat flux, and we gave that sum's delta function a Gaussian's standard deviation of 1 meV, which is four spacings of the lower half of the modes. The modes have Bose–Einstein statistics, and the structure is frozen at every temperature. Anharmonicity, the long free paths of sound waves, any electrons' heat and a film's interfaces are left out.", "known_error": "It usually reads low, and it failed its check on films. For about 55 bulk oxide glasses at room temperature, it gave a median 0.8 of the measured value, and 0.65 to 1.1 for eight in ten. About a quarter of those were measured as diffusivities, which we multiplied by our own heat capacities. For 19 oxide and nitride films the median was 0.8 too, but that range was 0.5 to 1.6, and it predicted the changes between one laboratory's films no better than assuming none. In–Zn and In–Ga–Zn oxides read 0.45 to 0.75, and no oxide of Hf or Zr could be checked. Other temperatures are nearly unchecked, and the cold values can be much lower still, as Si₃N₄'s was at 100 K.", "at_300_k_w_per_m_k": 0.801, "along_x_y_and_z_at_300_k_w_per_m_k": [0.851, 0.821, 0.731], "by_temperature_w_per_m_k": {"100 K": 0.442, "150 K": 0.585, "200 K": 0.684, "250 K": 0.752, "300 K": 0.801, "400 K": 0.861, "500 K": 0.894, "600 K": 0.914}}, "dielectric_response": {"method": "Perturbation theory in r²SCAN+rVV10 by our DFT code, on a shifted 2×2×2 mesh, with the ions' part from the harmonic modes at Γ. One soft mode can dominate that part in a cell.", "known_error": "These weren't themselves checked against measurements. In 356 oxide cells both constants were a median 2% above those of a method in VASP, whose static constant erred by about 25% against measured oxides. That one was 1.6 to 1.8 times too high for five of nine films with much La or Zr, and only 0.4 to 0.6 of the four highest measured constants, those of Nb₂O₅, SrTa₂O₆, LaLuO₃ and a bismuth borate.", "electronic_dielectric_constant": 4.26, "static_dielectric_constant": 14.1, "mean_born_charges_e": {"O": -2.06, "Sn": 4.06, "Zn": 2.21}}, "run_times": ["r²SCAN+rVV10 relaxation, perturbation theory with a field and Allen–Feldman sums in our DFT code (100 atoms): 661 s on 16 vCPUs (AMD EPYC)."]}